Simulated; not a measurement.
{"material": "amorphous La₀.₈Zr₀.₂O₁.₆ on Si₃Ge", "family": "amorphous insulators on silicon, germanium and other cubic channels", "design": {"channel": "Si3Ge", "host": "La", "guest": "Zr", "share": 0.2, "nitrogen": 0}, "what": "one cell of amorphous La₀.₈Zr₀.₂O₁.₆", "formula": "La28Zr7O56", "method": "Quenched from the melt with the learned potential PET-MAD, which also gave the vibrations, and relaxed with its cell in r²SCAN (our DFT code). The gap with vibrations is from one snapshot, so its difference from the gap at rest is noisy. A gap is at Γ. It passes over one filled level for every 20 anions, and up to as many empty ones that are spread over fewer than ten atoms. The optical permittivity is from r²SCAN in VASP.", "check_against_measurements": {"summary": "This method failed its check, against internal photoemission from one group on 12 channels and photoemission from seven groups on silicon. Between channels, a change in the insulator's conduction edge over the channel's valence edge was 0.68 eV off (root mean square), where 0.5 was allowed and predicting no change gives 0.70. A change of insulator was 0.69 eV off for electrons, against 0.64, and 0.87 for holes, against 0.92. Without silica, both were about twice as far off as predicting no change. Against internal photoemission, the conduction edges of insulators other than silica lay 0.5 eV too low on silicon, on average, and 0.5 eV too high on germanium. Barriers for holes were 0.7 eV too high on average, and Al₂O₃'s and HfO₂'s on silicon 0.9 to 2.3 eV too high. Nine of the alloy channels weren't compared, SiGe among them. The channel's gap, which the barrier for electrons subtracts, is unchecked, as are the density, the permittivity and the bonds.", "properties": {}}, "caveats": ["By our own rule, a cell is partly crystallised if its cations' strongest Bragg peak is over half a perfect crystal's. Glassy ones have 0.15 to 0.4 of it, and some lie between.", "The hybrid's gaps of these glasses can miss those of real films by about 2 eV either way. Silica's is 9.9 eV against a measured 8.9 (Afanas'ev and Stesmans, 2000)."], "quench_ps": 13.8, "partly_crystallised": true, "density_g_cm3": 6.012, "optical_permittivity_zz": 4.268, "gap_ev": {"r2scan": 3.973, "hse06": 4.969, "dielectric_dependent_pbe0": 5.576, "dielectric_dependent_pbe0_with_vibrations": 5.487}, "cations": {"La": {"anions_around": 6.679, "median_bond_angstrom": 2.461}, "Zr": {"anions_around": 5.714, "median_bond_angstrom": 2.092}}, "largest_force_left_ev_angstrom": 0.046, "structure_from_learned_potential": {"lattice_angstrom": [[11.417, 0.0, 0.0], [0.0, 11.417, 0.0], [0.0, 0.0, 11.417]], "sites_fractional": [["La", 0.5802, 0.5953, 0.8881], ["O", 0.4619, 0.7221, 0.7819], ["Zr", 0.6497, 0.9481, 0.9756], ["La", 0.1816, 0.9509, 0.253], ["O", 0.4162, 0.6127, 0.2856], ["La", 0.7607, 0.4542, 0.6001], ["La", 0.3649, 0.8923, 0.8393], ["La", 0.2025, 0.2131, 0.761], ["O", 0.173, 0.4098, 0.1352], ["La", 0.3082, 0.7016, 0.4322], ["O", 0.5993, 0.0739, 0.0939], ["O", 0.3832, 0.845, 0.603], ["La", 0.5449, 0.462, 0.2466], ["Zr", 0.1265, 0.781, 0.0026], ["O", 0.0462, 0.1654, 0.8915], ["O", 0.9442, 0.0256, 0.6463], ["O", 0.8976, 0.5191, 0.4695], ["La", 0.3692, 0.0345, 0.5238], ["O", 0.4277, 0.6023, 0.5701], ["O", 0.1908, 0.7288, 0.178], ["La", 0.7738, 0.9234, 0.5327], ["O", 0.6368, 0.3014, 0.7265], ["La", 0.4581, 0.3927, 0.6158], ["O", 0.3783, 0.8862, 0.2842], ["O", 0.1736, 0.4369, 0.8179], ["Zr", 0.8676, 0.9765, 0.2174], ["Zr", 0.1161, 0.5666, 0.1927], ["O", 0.7318, 0.0865, 0.8598], ["La", 0.8316, 0.7159, 0.7648], ["La", 0.0578, 0.2116, 0.099], ["O", 0.9997, 0.8869, 0.0941], ["La", 0.8253, 0.692, 0.1062], ["O", 0.6981, 0.2855, 0.2546], ["La", 0.2598, 0.301, 0.3282], ["O", 0.8331, 0.3194, 0.8732], ["O", 0.9195, 0.518, 0.7136], ["Zr", 0.5842, 0.1378, 0.739], ["La", 0.9888, 0.701, 0.4218], ["O", 0.158, 0.5639, 0.3647], ["La", 0.9693, 0.46, 0.9016], ["O", 0.7188, 0.5461, 0.2036], ["O", 0.6769, 0.8389, 0.6914], ["O", 0.2715, 0.6923, 0.9388], ["O", 0.8802, 0.8453, 0.3344], ["O", 0.9529, 0.5953, 0.2417], ["O", 0.2586, 0.9161, 0.0268], ["O", 0.3117, 0.228, 0.932], ["O", 0.1569, 0.6597, 0.5974], ["O", 0.5135, 0.1133, 0.3871], ["O", 0.2362, 0.012, 0.7138], ["La", 0.575, 0.9409, 0.2874], ["La", 0.8633, 0.4119, 0.2948], ["O", 0.7925, 0.848, 0.9253], ["La", 0.741, 0.2448, 0.0358], ["O", 0.2136, 0.1179, 0.4311], ["O", 0.915, 0.7844, 0.5923], ["O", 0.4204, 0.3139, 0.1549], ["O", 0.5056, 0.0306, 0.8718], ["O", 0.2321, 0.1441, 0.1872], ["O", 0.868, 0.095, 0.072], ["O", 0.4266, 0.1776, 0.666], ["La", 0.0846, 0.4548, 0.559], ["O", 0.2765, 0.3706, 0.531], ["O", 0.7238, 0.8831, 0.1458], ["O", 0.7573, 0.0525, 0.3468], ["O", 0.059, 0.3223, 0.364], ["O", 0.6685, 0.0973, 0.5927], ["O", 0.7912, 0.5924, 0.9318], ["O", 0.4799, 0.5487, 0.0556], ["O", 0.6565, 0.6045, 0.6796], ["O", 0.5324, 0.8178, 0.9919], ["La", 0.011, 0.1512, 0.4595], ["La", 0.9388, 0.9906, 0.9038], ["O", 0.0539, 0.8218, 0.8425], ["O", 0.9119, 0.349, 0.1025], ["O", 0.036, 0.6269, 0.0277], ["La", 0.1032, 0.8749, 0.6381], ["La", 0.2828, 0.6046, 0.7485], ["La", 0.3972, 0.1235, 0.0724], ["Zr", 0.6665, 0.2084, 0.412], ["La", 0.3952, 0.7307, 0.1216], ["O", 0.4333, 0.471, 0.8102], ["O", 0.0401, 0.2693, 0.636], ["O", 0.148, 0.8552, 0.4347], ["O", 0.5958, 0.3711, 0.4595], ["La", 0.8611, 0.2045, 0.7154], ["O", 0.8217, 0.2663, 0.4927], ["O", 0.5943, 0.831, 0.4629], ["Zr", 0.5405, 0.7439, 0.6181], ["La", 0.3277, 0.4192, 0.9888], ["O", 0.0081, 0.076, 0.2665]]}, "structure_after_r2scan": {"lattice_angstrom": [[11.571, 0.086, 0.107], [0.086, 11.544, 0.079], [0.107, 0.079, 11.218]], "sites_fractional": [["La", 0.5813, 0.5999, 0.8872], ["O", 0.4623, 0.728, 0.783], ["Zr", 0.6527, 0.9486, 0.974], ["La", 0.1829, 0.9457, 0.2462], ["O", 0.4089, 0.605, 0.2836], ["La", 0.7698, 0.4508, 0.6225], ["La", 0.3648, 0.8979, 0.8378], ["La", 0.2005, 0.215, 0.7599], ["O", 0.168, 0.4134, 0.1242], ["La", 0.3039, 0.6979, 0.4301], ["O", 0.599, 0.0737, 0.0927], ["O", 0.3841, 0.8459, 0.5975], ["La", 0.5446, 0.4611, 0.2473], ["Zr", 0.1251, 0.7768, 0.0029], ["O", 0.0509, 0.1722, 0.9007], ["O", 0.9473, 0.0252, 0.65], ["O", 0.9004, 0.5119, 0.4787], ["La", 0.3699, 0.0365, 0.5218], ["O", 0.4292, 0.6056, 0.5697], ["O", 0.1871, 0.722, 0.1819], ["La", 0.7726, 0.9221, 0.532], ["O", 0.627, 0.3016, 0.7279], ["La", 0.458, 0.3936, 0.6142], ["O", 0.3803, 0.88, 0.2797], ["O", 0.1724, 0.4384, 0.8019], ["Zr", 0.8692, 0.9728, 0.2205], ["Zr", 0.1116, 0.5639, 0.1931], ["O", 0.7318, 0.0916, 0.8612], ["La", 0.8348, 0.7205, 0.7691], ["La", 0.0534, 0.2144, 0.114], ["O", 0.0042, 0.8862, 0.0949], ["La", 0.8207, 0.6915, 0.112], ["O", 0.6961, 0.2859, 0.2493], ["La", 0.2564, 0.3048, 0.327], ["O", 0.8287, 0.3303, 0.8545], ["O", 0.9253, 0.5323, 0.7215], ["Zr", 0.5798, 0.1401, 0.7386], ["La", 0.9856, 0.6967, 0.4246], ["O", 0.1541, 0.5535, 0.3669], ["La", 0.971, 0.456, 0.9056], ["O", 0.7152, 0.551, 0.2149], ["O", 0.6735, 0.8356, 0.6923], ["O", 0.2705, 0.6827, 0.9445], ["O", 0.8745, 0.8377, 0.3355], ["O", 0.9494, 0.592, 0.2445], ["O", 0.2577, 0.9063, 0.0262], ["O", 0.3244, 0.2333, 0.9238], ["O", 0.1593, 0.6628, 0.5996], ["O", 0.517, 0.1103, 0.3847], ["O", 0.2363, 0.0139, 0.7157], ["La", 0.5753, 0.9395, 0.284], ["La", 0.8563, 0.4134, 0.2994], ["O", 0.8003, 0.8577, 0.9229], ["La", 0.7439, 0.2428, 0.0335], ["O", 0.2117, 0.123, 0.4413], ["O", 0.9186, 0.7903, 0.5935], ["O", 0.4134, 0.3156, 0.1604], ["O", 0.5083, 0.0264, 0.8703], ["O", 0.2338, 0.1413, 0.1879], ["O", 0.8717, 0.0965, 0.0768], ["O", 0.4276, 0.1767, 0.661], ["La", 0.0883, 0.4613, 0.5758], ["O", 0.2756, 0.3705, 0.5306], ["O", 0.7286, 0.8869, 0.1451], ["O", 0.7584, 0.051, 0.3463], ["O", 0.0524, 0.3085, 0.3322], ["O", 0.6712, 0.0991, 0.5932], ["O", 0.7857, 0.597, 0.9358], ["O", 0.4839, 0.5424, 0.0545], ["O", 0.6582, 0.6035, 0.6742], ["O", 0.5415, 0.8165, 0.001], ["La", 0.0124, 0.1548, 0.4585], ["La", 0.9479, 0.9954, 0.9069], ["O", 0.0613, 0.826, 0.8415], ["O", 0.9051, 0.3513, 0.0972], ["O", 0.0319, 0.628, 0.0262], ["La", 0.1045, 0.879, 0.6343], ["La", 0.288, 0.6104, 0.7492], ["La", 0.4003, 0.1303, 0.0746], ["Zr", 0.6655, 0.2067, 0.4103], ["La", 0.393, 0.7277, 0.1186], ["O", 0.4353, 0.4769, 0.8089], ["O", 0.033, 0.2741, 0.6367], ["O", 0.1435, 0.8497, 0.4288], ["O", 0.5916, 0.3664, 0.4569], ["La", 0.8538, 0.1973, 0.7101], ["O", 0.8183, 0.2645, 0.4884], ["O", 0.601, 0.8287, 0.46], ["Zr", 0.5416, 0.7437, 0.6138], ["La", 0.3306, 0.4205, 0.987], ["O", 0.0098, 0.0637, 0.2723]]}, "run_times": ["r²SCAN and HSE06 on the channel's crystal in our DFT code (8 atoms): 120 s on 16 vCPUs (Intel Xeon).", "melt, quench and vibrations of the glass with PET-MAD, 6 runs (91 atoms): 1,679 to 1,784 s each on 4 vCPUs (AMD EPYC).", "r²SCAN relaxation of the glass in our DFT code, 6 runs (91 atoms): 136 to 759 s each on 16 vCPUs (AMD EPYC, Intel Xeon).", "levels of the glass in our DFT code, once with HSE06 and twice with dielectric-dependent PBE0, 6 runs (91 atoms): 269 to 463 s each on 16 vCPUs (AMD EPYC, Intel Xeon).", "melt and quench of the insulator on the channel with PET-MAD, 10 runs (208 atoms): 804 to 1,732 s each on 16 vCPUs (AMD EPYC, Intel Xeon).", "r²SCAN relaxation of the stack in our DFT code, 10 runs (208 atoms): 160 to 319 s each on 16 vCPUs (AMD EPYC, Intel Xeon)."]}